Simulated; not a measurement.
{"formula": "Sm2Ti2O5S2", "space_group": "I4/mmm", "property": "point defect", "of": {"defect": "O vacancy", "site": ["O", "8g", 0, 0.5, 0.0972]}, "method": {"name": "HSE06 supercell at one k-point, with the atoms held where r²SCAN left them after a search in PBEsol, and corrected for its size", "program": "VASP 6.6.1, with our DFT code for the band gap and the permittivities, and pydefect 0.10.1 for the correction", "known_error": "Seven anion vacancies' levels were 0.5 eV from measured ones on average."}, "notes": ["The remaining notes are on the crystal's structure and ground state.", "Sm is calculated as trivalent, with its 4f electrons held in the core, so their moment and levels are left out. Its PAW file is pslibrary's, regenerated with an added f projector that was set by agreement with VASP.", "Sm's empty 4f level may really lie below the conduction band, and narrow the gap.", "The gap in r²SCAN is typically 20 to 30% too narrow, by our tests."], "caution": "Some of these results are doubtful; see the notes after them.", "values": {"host_band_gap_eV": 1.98, "stable_charges": [2, 1, 0], "further_charges_may_be_stable": true, "transition_levels": [{"charges": "+2/+1", "above_valence_band_eV": 1.47, "below_conduction_band_eV": 0.5}, {"charges": "+1/0", "above_valence_band_eV": 1.89, "below_conduction_band_eV": 0.08}]}, "structure": {"cell": {"a": 3.816, "c": 23.136}, "sites": [["Sm", "4e", 0, 0, 0.3344], ["Ti", "4e", 0, 0, 0.0776], ["O", "2a", 0, 0, 0], ["O", "8g", 0, 0.5, 0.0972], ["S", "4e", 0, 0, 0.2038]], "relaxed_in": "r²SCAN", "starting_structure": "a measured one from the Crystallography Open Database"}, "ground_state": {"method": "r²SCAN", "program": "our DFT code", "energy_above_hull_meV_per_atom": 0, "magnetic_order_without_4f_moments": "none"}, "notes_on_the_results": {"notes": ["Charges from +2 to 0 were calculated, in a supercell of 99 atoms whose images lie 11.4 Å apart. There, at one mean-value k-point, away from Γ, VASP relaxed seven defect structures with PBEsol, and then, with r²SCAN, the best at each charge that the defect held. A relaxation stops, often at its first step in the second functional, once it is predicted to gain under 4 meV more in the first or 8 meV in the second, and that gain is counted. One that runs out of steps may have up to 50 meV left. The size correction (after Kumagai and Oba) uses a static permittivity of 24 to 59 by axis. Of two sites it is on the one that is lowest at a charge of +2, by 0.05 eV in PBEsol. Its other charges were started only there, and on another site its levels may differ.", "VASP then ran HSE06 on three of the defect's structures and on the perfect cell, with the atoms held. Those are the states that were stable in r²SCAN or might become so, and the hybrid hasn't tested any other charge. The valence-band top is the perfect cell's highest level, moved by r²SCAN's step from its k-point to the true top, and the gap of 2.0 eV is HSE06's by our DFT code. The 4f electrons of Sm are held in the core, so any band edge, level or trapping that they would bring is left out.", "As the Fermi level rises through the gap, the defect's charge goes from +2 to +1, then 0. (+2/+1) lies 1.47 eV above the valence-band top and 0.50 eV below the conduction-band bottom. (+1/0) lies 1.89 eV above the valence-band top and 0.08 eV below the conduction-band bottom. No negative state was found to be stable in the gap.", "Counting from the valence-band top, the study from r²SCAN's energies, in the same gap, has (+2/0) at 1.59 eV.", "At a charge of +2, its 2 nearest Ti (at first 1.96 Å away) move about 0.2 Å outwards. At a charge of +1, with one unpaired electron and 60% of the atoms' spin on one Ti, its 2 nearest Ti (at first 1.96 Å away) move about 0.15 Å outwards. At a charge of 0, its 2 nearest Ti (at first 1.96 Å away) move about 0.05 Å outwards.", "No run was made at a negative charge, since the search stops where PBEsol shows no level of the defect's own for more electrons, so such a state isn't ruled out."]}, "run_times": {"this_property": ["Our DFT code, r²SCAN single point (11 atoms, 49 k-points): 6 s on 4 vCPUs (AMD EPYC).", "Our DFT code, HSE06 single point with band energies (11 atoms, 147 k-points, bands at 1 k-point): 1.9 min on 16 vCPUs (AMD EPYC).", "Our DFT code, r²SCAN single point with band energies (11 atoms, 144 k-points, bands at 4 k-points): 11 s on 4 vCPUs (AMD EPYC).", "Our DFT code, r²SCAN DFPT Γ-point phonons, permittivity and Born charges with their ground state (11 atoms, 128 k-points, 512-point k-mesh for the field's response in a reduced basis, 1,536-point k-mesh for the sum of the electric susceptibility): 7.8 min on 16 vCPUs (AMD EPYC).", "pydefect, finite-size charge corrections, 10 runs: 2 to 13 s each on 4 vCPUs, summing to 35 s.", "Its runs, timed or not, include those on the perfect crystal, and the semilocal search for the defect's structures."]}}